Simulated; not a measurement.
{"formula": "YAuSnTe3", "space_group": "Cmcm", "property": "plasma frequency and Fermi velocity", "method": {"name": "r²SCAN+rVV10", "program": "The DFT code and BoltzTraP2 26.3.1", "known_error": "In our tests on 28 metals, its plasma frequencies missed the measured ones by 13% in the median and were mostly too high, most of all in the magnets Fe and FeSn, at 1.7 and 2.6 times the measured."}, "notes": ["BoltzTraP2 interpolated the bands from 306 irreducible k-points. The sums over the Fermi surface are at 300 K, without spin–orbit coupling. The plasma frequency is Drude's, unscreened. All electrons are taken to have one mean free path λ, which isn't calculated. Correlations that make electrons heavier are left out."], "caution": "Some of these results are doubtful; see the notes after them.", "values": {"plasma_frequency_eV": 0.26, "rms_fermi_velocity_1e5_m_per_s": 2.22, "resistivity_times_mean_free_path_1e-16_ohm_m2": null, "lowest_plasma_frequency_eV": 0.23, "highest_plasma_frequency_eV": 0.31, "resistivity_times_mean_free_path_along_best_axis_1e-16_ohm_m2": null, "resistivity_times_mean_free_path_along_worst_axis_1e-16_ohm_m2": null}, "structure": {"cell": {"a": 4.255, "b": 14.623, "c": 11.077}, "sites": [["Y", "4a", 0, 0, 0], ["Au", "4c", 0, 0.4718, 0.25], ["Sn", "4c", 0, 0.7773, 0.25], ["Te", "4c", 0, 0.0961, 0.25], ["Te", "8f", 0, 0.3517, 0.0569]], "relaxed_in": "r²SCAN+rVV10", "starting_structure": "a calculated one from the Open Quantum Materials Database"}, "ground_state": {"method": "r²SCAN+rVV10", "program": "dft", "energy_above_hull_meV_per_atom": 67, "magnetic_order": "none"}, "notes_on_the_results": {"notes": ["The plasma frequency is 0.31 eV along a, 0.23 along c and 0.23 along b, with a root mean square of 0.26. On their own k-mesh, these sums have 0.015 states per eV and atom at the Fermi level.", "The resistivity times λ is 1400 × 10⁻¹⁶ Ω m² along a, 2000 along c and 2200 along b, with a harmonic mean of 1800. A product of over 999 isn't given as a value, since it is only rough, and the k-mesh's noise can make it far too low.", "In this method it has few carriers, whose number rests on a slight overlap of the bands, so these figures are only rough.", "The remaining notes are on the crystal's structure and ground state.", "The ground state's bands, in r²SCAN+rVV10, touch or overlap only slightly, and that functional can close a real gap."]}, "run_times": {"this_property": ["r²SCAN+rVV10 single point with band energies, 5 runs (12 atoms, 144 k-points): from 8 s (bands at 66 k-points) to 28 s (bands at 320 k-points) on 16 vCPUs (AMD EPYC), summing to 1.7 min.", "BoltzTraP2, band interpolation and Boltzmann transport, 3 runs (12 atoms, 5 bands): from 2 s (66 irreducible k-points) to 2 s (306 irreducible k-points) on 4 vCPUs (AMD EPYC), summing to 6 s.", "Together these used 27 vCPU-minutes."]}}